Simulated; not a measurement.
{"formula": "RbSnIO6", "space_group": "P6_322", "property": "Seebeck coefficient against doping and temperature", "of": {"carriers": "electrons"}, "method": {"name": "Boltzmann equation at a constant relaxation time, on r²SCAN's bands with spin–orbit coupling", "program": "The DFT code and BoltzTraP2 26.3.1", "known_error": "In our only tests with gaps over 1 eV in r²SCAN, on three oxides and TiCoSb, whose gaps reach 2.2 eV, it fell short of all 14 measured coefficients, typically by a third. Our checks add no k-points between the lines that a note describes, so a value can occasionally be off by several times what they show, above all where many bands cross near an edge, as in a supercell."}, "notes": ["Each mass is that of one parabolic band with as many electrons and the same conductivity or Seebeck coefficient.", "The values without an axis are for grains of all orientations side by side.", "While one sign of carrier conducts, the coefficient depends on how the relaxation time changes with energy, and not on its length. The second set of values has scattering in proportion to the density of states, which in doped crystals missed measurements by more, nearly always falling short, and sometimes had the wrong sign.", "The highest power factor is sought among the dopings of 10¹⁷ to 10²¹ per cm³ that give the coefficient the carriers' own sign, and leave the Fermi level within 0.5 eV of the gap.", "Doping only moves the Fermi level in the static crystal's bands, which is crude at 10²¹ per cm³. Phonon drag and polarons are left out, and whether the crystal can be so doped or so heated isn't calculated.", "The remaining notes are on the crystal's structure and ground state.", "The gap in r²SCAN is typically 20 to 30% too narrow, by our tests."], "values": {"net_doping_per_cm3": [1e+18, 1e+19, 1e+20, 1e+21], "seebeck_coefficient_microvolt_per_K": {"300 K": [-430, -238, -85, -23], "600 K": [-524, -328, -149, -44], "900 K": [-580, -383, -196, -63]}, "seebeck_coefficient_with_scattering_by_density_of_states_microvolt_per_K": {"300 K": [-382, -192, -52, -5], "600 K": [-469, -274, -99, -9], "900 K": [-520, -323, -137, -17]}, "seebeck_coefficient_by_axis_microvolt_per_K": {"a": {"300 K": [-431, -239, -85, -26], "600 K": [-526, -330, -152, -49], "900 K": [-584, -387, -201, -69]}, "c": {"300 K": [-428, -236, -83, null], "600 K": [-517, -321, -139, null], "900 K": [-563, -366, -175, -10]}}, "conductivity_over_relaxation_time_1e18_per_ohm_m_s": {"300 K": [0.046, 0.46, 4.3, 28], "600 K": [0.043, 0.43, 4.1, 28], "900 K": [0.04, 0.4, 3.8, 27]}, "conductivity_over_relaxation_time_by_axis_1e18_per_ohm_m_s": {"a": {"300 K": [0.055, 0.54, 5.1, 38], "600 K": [0.052, 0.51, 4.9, 37], "900 K": [0.048, 0.48, 4.6, 35]}, "c": {"300 K": [0.029, 0.28, 2.5, null], "600 K": [0.026, 0.26, 2.4, null], "900 K": [0.023, 0.22, 2.1, 8.8]}}, "fermi_level_above_the_conduction_band_bottom_eV": {"300 K": [-0.06, 0.0, 0.12, 0.45], "600 K": [-0.19, -0.06, 0.1, 0.44], "900 K": [-0.33, -0.15, 0.06, 0.42]}, "conductivity_mass_in_electron_masses": {"300 K": [0.61, 0.62, 0.66, 0.99], "600 K": [0.65, 0.66, 0.69, 1.0], "900 K": [0.71, 0.71, 0.75, 1.1]}, "seebeck_mass_in_electron_masses": {"300 K": [0.61, 0.62, 0.64, 0.75], "600 K": [0.63, 0.64, 0.65, 0.73], "900 K": [0.65, 0.66, 0.67, 0.71]}, "highest_power_factor_over_relaxation_time_1e10_W_per_m_K2_s": {"300 K": 3.3, "600 K": 9.1, "900 K": 16}, "doping_at_that_power_factor_per_cm3": {"300 K": 4e+19, "600 K": 1e+20, "900 K": 2e+20}, "seebeck_coefficient_at_that_power_factor_microvolt_per_K": {"300 K": -132, "600 K": -137, "900 K": -143}, "gap_of_these_bands_eV": 3.07}, "structure": {"cell": {"a": 5.306, "c": 12.652}, "sites": [["Rb", "2a", 0, 0, 0], ["Sn", "2c", "1/3", "2/3", 0.25], ["I", "2d", "1/3", "2/3", 0.75], ["O", "12i", 0.0254, 0.3944, 0.8364]], "relaxed_in": "r²SCAN", "starting_structure": "a calculated one from the Materials Project"}, "ground_state": {"method": "r²SCAN", "program": "dft", "energy_above_hull_meV_per_atom": 38, "magnetic_order": "none"}, "notes_on_the_results": {"notes": ["The bands have a gap of 3.07 eV, against a gap of 3.07 eV without spin–orbit coupling.", "The sums count the calculated bands' states within 1.2 eV of the band edges, with BoltzTraP2's limit on the Fermi function's argument (fd._FD_XMAX) set to 60. For the second set, our script finds the mean squared velocity at each energy in bins of 0.005 meV, on up to eight randomly shifted k-meshes.", "BoltzTraP2 interpolated the bands from 91 k-points that symmetry leaves distinct, and misses further points near the edges by about 2 meV. The crystal's lattice planes lie up to 12.7 Å apart, so each k-point near a band edge was put on a line of 12 across the zone, at right angles to those planes. As a check, the sums were repeated with lines of half as many, and with a Fourier series that is smoother from one line to the next, each time with other random shifts. That changes the given tables of Seebeck coefficients and conductivities by 5% or less, with a coefficient's size taken as at least 86 μV/K and at most 500. Any that it changes by over 5%, or doesn't give, is null, as is an axis's coefficient wherever its conductivity is. So is any mass or power factor that rests on one, or itself changes by over 10%, or whose best doping isn't settled."]}, "run_times": {"this_property": ["r²SCAN+SOC single point with band energies, 3 runs (18 atoms, 50 k-points): from 15 s (bands at 16 k-points) to 62 s (bands at 53 k-points) on 16 vCPUs (Intel Xeon), summing to 92 s.", "r²SCAN+SOC single point with band energies (18 atoms, 50 k-points, bands at 62 k-points): 7.9 min on 4 vCPUs (Intel Xeon).", "BoltzTraP2, band interpolation and Boltzmann transport, 3 runs (18 atoms, 36 bands): from 26 s (91 irreducible k-points) to 29 s (58 irreducible k-points) on 4 vCPUs (AMD EPYC), summing to 82 s.", "Together these used 62 vCPU-minutes."]}}